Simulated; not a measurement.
{"formula": "Ru2Zn3Sn2", "space_group": "Pnma", "property": "surface energy and work function", "of": {"face": "(0 0 1)", "termination": "Sn, with Zn at 0.23 Å beneath it as cut"}, "method": {"name": "r²SCAN on a slab", "program": "dft", "known_error": "In our r²SCAN tests, work functions were 0.2 eV too low on average and up to 0.7 (37 faces of 16 crystals), and five elements' mean surface energies within 21% of measurement; compounds' are untested."}, "notes": ["The surface stress is rough: in our test on one face of a metal, it went from 0.8 to 1.9 N/m with the mesh and the thickness.", "The cut breaks 29.4 Zn–Sn (2.97 to 3.44 Å), 11.8 Ru–Sn (2.69 to 2.77 Å), 5.9 Ru–Zn (2.80 Å), 5.9 Sn–Sn (3.23 Å) and 5.9 Zn–Zn (2.41 Å) bonds per nm², for the two new faces together.", "The slab is bare and stoichiometric. A learned potential (PET-OMat) chose its cut and starting positions, from which r²SCAN relaxed it. A reconstruction may have been missed, and no other thickness was tried.", "The values leave out spin–orbit coupling."], "values": {"surface_energy_J_per_m2": 1.36, "work_function_eV": 4.48, "tensile_surface_stress_averaged_over_directions_N_per_m": 1.4, "outer_atoms_move_out_from_slab_middle_A": {"Sn": -0.32}}, "structure": {"cell": {"a": 8.217, "b": 4.14, "c": 13.746}, "sites": [["Ru", "4c", 0.0416, 0.25, 0.1446], ["Ru", "4c", 0.1497, 0.25, 0.3693], ["Zn", "4c", 0.1576, 0.25, 0.8681], ["Zn", "4c", 0.4118, 0.25, 0.7576], ["Zn", "4c", 0.4634, 0.25, 0.9604], ["Sn", "4c", 0.3451, 0.25, 0.1963], ["Sn", "4c", 0.3539, 0.25, 0.5226]], "relaxed_in": "r²SCAN", "starting_structure": "a measured one from the Crystallography Open Database", "slab": {"atoms": 28, "thickness_A": 13.7, "surface_cell": {"a": 4.14, "b": 8.22, "gamma": 90.0}}}, "ground_state": {"method": "r²SCAN", "program": "dft", "energy_above_hull_meV_per_atom": 0, "magnetic_order": "none"}, "run_times": {"this_property": ["The learned potential PET-OMat, first guess at the structure, which DFT may not use (28 atoms): 7 s on 4 vCPUs (Intel Xeon).", "The learned potential PET-OMat, screening and relaxations of candidate slabs, 4 runs: from 67 s (at most 112 atoms, 1 face) to 8.1 min (at most 112 atoms, 13 faces) on 16 vCPUs, summing to 14 min.", "r²SCAN relaxation in a fixed cell, 6 runs (cell with vacuum): from 23 s (28 atoms, 45 k-points, 7 steps) to 7.9 min (56 atoms, 27 k-points, 7 steps) on 16 vCPUs, summing to 17 min.", "r²SCAN single point, 9 runs: from 38 s (28 atoms, 98 k-points, cell with vacuum) to 5.1 min (56 atoms, 56 k-points, cell with vacuum) on 16 vCPUs, summing to 21 min.", "Together these used 14 vCPU-hours.", "These runs were for 6 cuts of its faces together."]}}